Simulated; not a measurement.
{"series": "On amorphous Al₂O₃ with 7.2 F per nm², one Al atom takes 2 of an anionic ligand in exchange for the surface's halide", "what_changes": "the ligand", "about": "These values are gathered from the members' own records, and the series may have further members that aren't given here. A pair of members is compared in the methods that have both. The methods disagree on it if two put it in opposite orders, each by more than any stated margin, and it's otherwise too close to tell if one is within that margin. Signs are counted likewise. A percentage is null where the mean size is within the margin. Agreement between methods doesn't show that they're right.", "quantities": [{"quantity": "the energy to take up the last ligand from its acid, in eV", "methods_and_checks": ["A model of a step in thermal atomic layer etching. Materials and reagents are varied systematically, so this pair needn't be a known or workable etch. Each value is the energy of its equation's right side less the left, so a large positive one is a very unfavourable step. What isn't in square brackets is a gas. Each gas is the one written molecule, though some would condense or form dimers, as those of Al and Ga do strongly. Plane-wave PAW DFT, with no zero-point terms. Learned potentials proposed the structures, r²SCAN+rVV10 converged them, and any other method is a single point on those. RPBE has no dispersion term, so can put a state that dispersion binds, as it does a large adsorbed molecule, far too high. This sort missed our check against the temperatures at which chlorosilanes and TiCl₄ begin to etch fluoride powders, which tests only an order. Over 17 cases, the energy of an atom's whole removal from one flat face in r²SCAN+rVV10 put 28 of 38 like pairs (74%) in the measured order, where the mark was 75% and chance gives 50%. Those cases rest on seven slabs, and no other ligand or sort of surface was tested. With two or more ligands on the atom, one search alone can miss a far lower form. "], "members": [{"member": "Br", "note": "[Al with 1 Br] + HBr → [Al with 2 Br] + HF. The whole face can rebuild to a lower form. Its own record lists a doubt.", "r²SCAN+rVV10": 0.41, "HSE06-D3(BJ)": 0.17, "rev-vdW-DF2": 0.34, "RPBE": 0.28, "ωB97M-V": 0.35}, {"member": "CH₃", "note": "[Al with 1 CH₃] + CH₄ → [Al with 2 CH₃] + HF. With 1 CH₃, the Al atom has moved 2.9 Å from its site. With 2 CH₃, the Al atom has moved 2.7 Å from its site. By a learned potential, the surface with 2 CH₃ on its Al atom and 2 F fewer is metastable by about 0.2 eV. The whole face can rebuild to a lower form. Its own record lists a doubt.", "r²SCAN+rVV10": 2.42, "HSE06-D3(BJ)": 2.22, "rev-vdW-DF2": 2.39, "RPBE": 2.61, "ωB97M-V": 2.35}, {"member": "Cl", "note": "[Al with 1 Cl] + HCl → [Al with 2 Cl] + HF. The whole face can rebuild to a lower form. Its own record lists a doubt.", "r²SCAN+rVV10": 0.41, "HSE06-D3(BJ)": 0.22, "rev-vdW-DF2": 0.32, "RPBE": 0.24, "ωB97M-V": 0.36}, {"member": "C₂H₅", "note": "[Al with 1 C₂H₅] + C₂H₆ → [Al with 2 C₂H₅] + HF. With 1 C₂H₅, the Al atom has moved 2.9 Å from its site. With 2 C₂H₅, the Al atom has moved 2.7 Å from its site. By a learned potential, the surface with 2 C₂H₅ on its Al atom and 2 F fewer is metastable by about 0.3 eV. The whole face can rebuild to a lower form. Its own record lists a doubt.", "r²SCAN+rVV10": 2.57, "HSE06-D3(BJ)": 2.38, "rev-vdW-DF2": 2.53, "RPBE": 2.76, "ωB97M-V": 2.5}, {"member": "H", "note": "[Al with 1 H] + H₂ → [Al with 2 H] + HF. With 2 H, the Al atom has moved 2.7 Å from its site. By a learned potential, the surface with 2 H on its Al atom and 2 F fewer is metastable by about 0.3 eV. The whole face can rebuild to a lower form. Its own record lists a doubt.", "r²SCAN+rVV10": 2.1, "HSE06-D3(BJ)": 1.91, "rev-vdW-DF2": 1.91, "RPBE": 1.66, "ωB97M-V": 1.92}, {"member": "HCOO", "note": "[Al with 1 HCOO] + HCOOH → [Al with 2 HCOO] + HF. With 1 HCOO, the Al atom has moved 2.7 Å from its site. With 2 HCOO, the Al atom has moved 2.9 Å from its site. The whole face can rebuild to a lower form. Its own record lists a doubt.", "r²SCAN+rVV10": -0.17, "HSE06-D3(BJ)": -0.12, "rev-vdW-DF2": -0.08, "RPBE": 0.34, "ωB97M-V": -0.2}, {"member": "I", "note": "[Al with 1 I] + HI → [Al with 2 I] + HF. The whole face can rebuild to a lower form. Its own record lists a doubt.", "r²SCAN+rVV10": 0.54, "HSE06-D3(BJ)": 0.21, "rev-vdW-DF2": 0.47, "RPBE": 0.47, "ωB97M-V": 0.47}, {"member": "Me₂amd", "note": "[Al with 1 Me₂amd] + H(Me₂amd) → [Al with 2 Me₂amd] + HF. With 1 Me₂amd, the Al atom has moved 2.7 Å from its site. With 2 Me₂amd, the Al atom has moved 2.9 Å from its site. Me₂amd is N,N'-dimethylacetamidinate. The whole face can rebuild to a lower form. Its own record lists a doubt.", "r²SCAN+rVV10": 0.15, "HSE06-D3(BJ)": 0.03, "rev-vdW-DF2": 0.2, "RPBE": 1.17, "ωB97M-V": 0.05}, {"member": "NMe₂", "note": "[Al with 1 NMe₂] + HNMe₂ → [Al with 2 NMe₂] + HF. With 1 NMe₂, the Al atom has moved 3.0 Å from its site. With 2 NMe₂, the Al atom has moved 2.9 Å from its site. NMe₂ is dimethylamide. The whole face can rebuild to a lower form. Its own record lists a doubt.", "r²SCAN+rVV10": 1.07, "HSE06-D3(BJ)": 0.95, "rev-vdW-DF2": 1.01, "RPBE": 1.49, "ωB97M-V": 0.97}, {"member": "OCH₃", "note": "[Al with 1 OCH₃] + CH₃OH → [Al with 2 OCH₃] + HF. With 2 OCH₃, the Al atom has moved 2.9 Å from its site. The whole face can rebuild to a lower form. Its own record lists a doubt.", "r²SCAN+rVV10": 0.4, "HSE06-D3(BJ)": 0.42, "rev-vdW-DF2": 0.15, "RPBE": -0.06, "ωB97M-V": 0.23}, {"member": "acac", "note": "[Al with 1 acac] + Hacac → [Al with 2 acac] + HF. With 1 acac, the Al atom has moved 2.8 Å from its site. With 2 acac, the Al atom has moved 2.8 Å from its site. acac is acetylacetonate. The whole face can rebuild to a lower form. Its own record lists a doubt.", "r²SCAN+rVV10": -0.26, "HSE06-D3(BJ)": -0.24, "rev-vdW-DF2": -0.06, "RPBE": 1.03, "ωB97M-V": -0.37}, {"member": "hfac", "note": "[Al with 1 hfac] + Hhfac → [Al with 2 hfac] + HF. With 1 hfac, the Al atom has moved 2.9 Å from its site. With 2 hfac, the Al atom has moved 2.8 Å from its site. hfac is hexafluoroacetylacetonate. The whole face can rebuild to a lower form. Its own record lists a doubt.", "r²SCAN+rVV10": -0.55, "HSE06-D3(BJ)": -0.34, "rev-vdW-DF2": -0.26, "RPBE": 1.04, "ωB97M-V": -0.58}], "agreement": {"margin": 0.03, "all methods but RPBE": {"on_each_member's_sign": {"agree": 11, "disagree": 0, "too_close_to_tell": 1}, "on_each_pair's_order": {"agree": 59, "disagree": 4, "too_close_to_tell": 3}}, "all methods": {"on_each_member's_sign": {"agree": 7, "disagree": 4, "too_close_to_tell": 1}, "on_each_pair's_order": {"agree": 43, "disagree": 21, "too_close_to_tell": 2}}, "HSE06-D3(BJ) against r²SCAN+rVV10": {"on_each_member's_sign": {"agree": 11, "disagree": 0, "too_close_to_tell": 1}, "on_each_pair's_order": {"agree": 61, "disagree": 1, "too_close_to_tell": 4}, "mean_difference": -0.107, "mean_absolute_difference_as_percent_of_the_mean_size": 17.0, "mean_absolute_difference_in_changes_between_members_as_percent_of_their_mean_size": 14.4}, "rev-vdW-DF2 against r²SCAN+rVV10": {"on_each_member's_sign": {"agree": 12, "disagree": 0}, "on_each_pair's_order": {"agree": 61, "disagree": 1, "too_close_to_tell": 4}, "mean_difference": -0.0142, "mean_absolute_difference_as_percent_of_the_mean_size": 12.9, "mean_absolute_difference_in_changes_between_members_as_percent_of_their_mean_size": 14.4}, "ωB97M-V against r²SCAN+rVV10": {"on_each_member's_sign": {"agree": 12, "disagree": 0}, "on_each_pair's_order": {"agree": 63, "disagree": 0, "too_close_to_tell": 3}, "mean_difference": -0.0867, "mean_absolute_difference_as_percent_of_the_mean_size": 9.4, "mean_absolute_difference_in_changes_between_members_as_percent_of_their_mean_size": 4.6}, "RPBE against r²SCAN+rVV10": {"on_each_member's_sign": {"agree": 8, "disagree": 4}, "on_each_pair's_order": {"agree": 45, "disagree": 17, "too_close_to_tell": 4}, "mean_difference": 0.328, "mean_absolute_difference_as_percent_of_the_mean_size": 58.6, "mean_absolute_difference_in_changes_between_members_as_percent_of_their_mean_size": 64.4}}}, {"quantity": "the energy for the atom to leave with its ligands, in eV", "methods_and_checks": ["A model of a step in thermal atomic layer etching. Materials and reagents are varied systematically, so this pair needn't be a known or workable etch. Each value is the energy of its equation's right side less the left, so a large positive one is a very unfavourable step. What isn't in square brackets is a gas. Each gas is the one written molecule, though some would condense or form dimers, as those of Al and Ga do strongly. Plane-wave PAW DFT, with no zero-point terms. Learned potentials proposed the structures, r²SCAN+rVV10 converged them, and any other method is a single point on those. RPBE has no dispersion term, so can put a state that dispersion binds, as it does a large adsorbed molecule, far too high. This sort missed our check against the temperatures at which chlorosilanes and TiCl₄ begin to etch fluoride powders, which tests only an order. Over 17 cases, the energy of an atom's whole removal from one flat face in r²SCAN+rVV10 put 28 of 38 like pairs (74%) in the measured order, where the mark was 75% and chance gives 50%. Those cases rest on seven slabs, and no other ligand or sort of surface was tested. With two or more ligands on the atom, one search alone can miss a far lower form. "], "members": [{"member": "Br", "note": "[Al with 2 Br] → [vacancy] + AlFBr₂. The whole face can rebuild to a lower form. Its own record lists a doubt.", "r²SCAN+rVV10": 3.1, "HSE06-D3(BJ)": 3.22, "rev-vdW-DF2": 2.65, "RPBE": 1.54, "ωB97M-V": 3.03}, {"member": "CH₃", "note": "[Al with 2 CH₃] → [vacancy] + AlF(CH₃)₂. With 2 CH₃, the Al atom has moved 2.7 Å from its site. By a learned potential, the surface with 2 CH₃ on its Al atom and 2 F fewer is metastable by about 0.2 eV. The whole face can rebuild to a lower form. Its own record lists a doubt.", "r²SCAN+rVV10": 2.88, "HSE06-D3(BJ)": 2.82, "rev-vdW-DF2": 2.44, "RPBE": 1.32, "ωB97M-V": 2.85}, {"member": "Cl", "note": "[Al with 2 Cl] → [vacancy] + AlFCl₂. The whole face can rebuild to a lower form. Its own record lists a doubt.", "r²SCAN+rVV10": 3.12, "HSE06-D3(BJ)": 3.18, "rev-vdW-DF2": 2.67, "RPBE": 1.62, "ωB97M-V": 3.02}, {"member": "C₂H₅", "note": "[Al with 2 C₂H₅] → [vacancy] + AlF(C₂H₅)₂. With 2 C₂H₅, the Al atom has moved 2.7 Å from its site. By a learned potential, the surface with 2 C₂H₅ on its Al atom and 2 F fewer is metastable by about 0.3 eV. The whole face can rebuild to a lower form. Its own record lists a doubt.", "r²SCAN+rVV10": 2.9, "HSE06-D3(BJ)": 2.87, "rev-vdW-DF2": 2.47, "RPBE": 1.24, "ωB97M-V": 2.89}, {"member": "H", "note": "[Al with 2 H] → [vacancy] + AlH₂F. With 2 H, the Al atom has moved 2.7 Å from its site. By a learned potential, the surface with 2 H on its Al atom and 2 F fewer is metastable by about 0.3 eV. The whole face can rebuild to a lower form. Its own record lists a doubt.", "r²SCAN+rVV10": 2.87, "HSE06-D3(BJ)": 2.78, "rev-vdW-DF2": 2.45, "RPBE": 1.61, "ωB97M-V": 2.8}, {"member": "HCOO", "note": "[Al with 2 HCOO] → [vacancy] + AlF(HCOO)₂. With 2 HCOO, the Al atom has moved 2.9 Å from its site. The whole face can rebuild to a lower form. Its own record lists a doubt.", "r²SCAN+rVV10": 3.85, "HSE06-D3(BJ)": 3.67, "rev-vdW-DF2": 3.36, "RPBE": 1.93, "ωB97M-V": 3.85}, {"member": "I", "note": "[Al with 2 I] → [vacancy] + AlFI₂. The whole face can rebuild to a lower form. Its own record lists a doubt.", "r²SCAN+rVV10": 3.06, "HSE06-D3(BJ)": 3.27, "rev-vdW-DF2": 2.6, "RPBE": 1.38, "ωB97M-V": 3.02}, {"member": "Me₂amd", "note": "[Al with 2 Me₂amd] → [vacancy] + AlF(Me₂amd)₂. With 2 Me₂amd, the Al atom has moved 2.9 Å from its site. The whole face can rebuild to a lower form. Its own record lists a doubt.", "r²SCAN+rVV10": 3.88, "HSE06-D3(BJ)": 3.78, "rev-vdW-DF2": 3.38, "RPBE": 1.12, "ωB97M-V": 3.99}, {"member": "NMe₂", "note": "[Al with 2 NMe₂] → [vacancy] + AlF(NMe₂)₂. With 2 NMe₂, the Al atom has moved 2.9 Å from its site. The whole face can rebuild to a lower form. Its own record lists a doubt.", "r²SCAN+rVV10": 3.68, "HSE06-D3(BJ)": 3.65, "rev-vdW-DF2": 3.32, "RPBE": 1.77, "ωB97M-V": 3.76}, {"member": "OCH₃", "note": "[Al with 2 OCH₃] → [vacancy] + AlF(OCH₃)₂. With 2 OCH₃, the Al atom has moved 2.9 Å from its site. The whole face can rebuild to a lower form. Its own record lists a doubt.", "r²SCAN+rVV10": 3.85, "HSE06-D3(BJ)": 3.73, "rev-vdW-DF2": 3.42, "RPBE": 2.19, "ωB97M-V": 3.84}, {"member": "acac", "note": "[Al with 2 acac] → [vacancy] + AlF(acac)₂. With 2 acac, the Al atom has moved 2.8 Å from its site. The whole face can rebuild to a lower form. Its own record lists a doubt.", "r²SCAN+rVV10": 3.43, "HSE06-D3(BJ)": 3.33, "rev-vdW-DF2": 2.93, "RPBE": 0.73, "ωB97M-V": 3.51}, {"member": "hfac", "note": "[Al with 2 hfac] → [vacancy] + AlF(hfac)₂. With 2 hfac, the Al atom has moved 2.8 Å from its site. The whole face can rebuild to a lower form. Its own record lists a doubt.", "r²SCAN+rVV10": 3.51, "HSE06-D3(BJ)": 3.15, "rev-vdW-DF2": 2.87, "RPBE": 0.4, "ωB97M-V": 3.52}], "agreement": {"margin": 0.03, "all methods but RPBE": {"on_each_member's_sign": {"agree": 12, "disagree": 0}, "on_each_pair's_order": {"agree": 52, "disagree": 6, "too_close_to_tell": 8}}, "all methods": {"on_each_member's_sign": {"agree": 12, "disagree": 0}, "on_each_pair's_order": {"agree": 33, "disagree": 30, "too_close_to_tell": 3}}, "HSE06-D3(BJ) against r²SCAN+rVV10": {"on_each_member's_sign": {"agree": 12, "disagree": 0}, "on_each_pair's_order": {"agree": 52, "disagree": 5, "too_close_to_tell": 9}, "mean_difference": -0.0567, "mean_absolute_difference_as_percent_of_the_mean_size": 3.6, "mean_absolute_difference_in_changes_between_members_as_percent_of_their_mean_size": 34.8}, "rev-vdW-DF2 against r²SCAN+rVV10": {"on_each_member's_sign": {"agree": 12, "disagree": 0}, "on_each_pair's_order": {"agree": 58, "disagree": 1, "too_close_to_tell": 7}, "mean_difference": -0.464, "mean_absolute_difference_as_percent_of_the_mean_size": 13.9, "mean_absolute_difference_in_changes_between_members_as_percent_of_their_mean_size": 14.9}, "ωB97M-V against r²SCAN+rVV10": {"on_each_member's_sign": {"agree": 12, "disagree": 0}, "on_each_pair's_order": {"agree": 56, "disagree": 0, "too_close_to_tell": 10}, "mean_difference": -0.00417, "mean_absolute_difference_as_percent_of_the_mean_size": 1.5, "mean_absolute_difference_in_changes_between_members_as_percent_of_their_mean_size": 16.2}, "RPBE against r²SCAN+rVV10": {"on_each_member's_sign": {"agree": 12, "disagree": 0}, "on_each_pair's_order": {"agree": 36, "disagree": 22, "too_close_to_tell": 8}, "mean_difference": -1.94, "mean_absolute_difference_as_percent_of_the_mean_size": 58.0, "mean_absolute_difference_in_changes_between_members_as_percent_of_their_mean_size": 135.7}}}, {"quantity": "the energy of the whole removal from this site, in eV", "methods_and_checks": ["A model of a step in thermal atomic layer etching. Materials and reagents are varied systematically, so this pair needn't be a known or workable etch. Each value is the energy of its equation's right side less the left, so a large positive one is a very unfavourable step. What isn't in square brackets is a gas. Each gas is the one written molecule, though some would condense or form dimers, as those of Al and Ga do strongly. Plane-wave PAW DFT, with no zero-point terms. Learned potentials proposed the structures, r²SCAN+rVV10 converged them, and any other method is a single point on those. RPBE has no dispersion term, so can put a state that dispersion binds, as it does a large adsorbed molecule, far too high. This sort missed our check against the temperatures at which chlorosilanes and TiCl₄ begin to etch fluoride powders, which tests only an order. Over 17 cases, the energy of an atom's whole removal from one flat face in r²SCAN+rVV10 put 28 of 38 like pairs (74%) in the measured order, where the mark was 75% and chance gives 50%. Those cases rest on seven slabs, and no other ligand or sort of surface was tested. With two or more ligands on the atom, one search alone can miss a far lower form. "], "members": [{"member": "Br", "note": "[surface] + 2 HBr → [vacancy] + AlFBr₂ + 2 HF. The whole face can rebuild to a lower form. Its own record lists a doubt.", "r²SCAN+rVV10": 3.76, "HSE06-D3(BJ)": 3.48, "rev-vdW-DF2": 3.25, "RPBE": 2.14, "ωB97M-V": 3.59}, {"member": "CH₃", "note": "[surface] + 2 CH₄ → [vacancy] + AlF(CH₃)₂ + 2 HF. The whole face can rebuild to a lower form. Its own record lists a doubt.", "r²SCAN+rVV10": 7.12, "HSE06-D3(BJ)": 6.75, "rev-vdW-DF2": 6.39, "RPBE": 5.3, "ωB97M-V": 6.83}, {"member": "Cl", "note": "[surface] + 2 HCl → [vacancy] + AlFCl₂ + 2 HF. The whole face can rebuild to a lower form. Its own record lists a doubt.", "r²SCAN+rVV10": 3.76, "HSE06-D3(BJ)": 3.52, "rev-vdW-DF2": 3.24, "RPBE": 2.15, "ωB97M-V": 3.59}, {"member": "C₂H₅", "note": "[surface] + 2 C₂H₆ → [vacancy] + AlF(C₂H₅)₂ + 2 HF. The whole face can rebuild to a lower form. Its own record lists a doubt.", "r²SCAN+rVV10": 7.33, "HSE06-D3(BJ)": 6.96, "rev-vdW-DF2": 6.57, "RPBE": 5.55, "ωB97M-V": 7.04}, {"member": "H", "note": "[surface] + 2 H₂ → [vacancy] + AlH₂F + 2 HF. The whole face can rebuild to a lower form. Its own record lists a doubt.", "r²SCAN+rVV10": 6.79, "HSE06-D3(BJ)": 6.32, "rev-vdW-DF2": 6.05, "RPBE": 4.84, "ωB97M-V": 6.42}, {"member": "HCOO", "note": "[surface] + 2 HCOOH → [vacancy] + AlF(HCOO)₂ + 2 HF. The whole face can rebuild to a lower form. Its own record lists a doubt.", "r²SCAN+rVV10": 3.09, "HSE06-D3(BJ)": 3.0, "rev-vdW-DF2": 2.68, "RPBE": 1.86, "ωB97M-V": 2.94}, {"member": "I", "note": "[surface] + 2 HI → [vacancy] + AlFI₂ + 2 HF. The whole face can rebuild to a lower form. Its own record lists a doubt.", "r²SCAN+rVV10": 3.96, "HSE06-D3(BJ)": 3.62, "rev-vdW-DF2": 3.45, "RPBE": 2.31, "ωB97M-V": 3.81}, {"member": "Me₂amd", "note": "[surface] + 2 H(Me₂amd) → [vacancy] + AlF(Me₂amd)₂ + 2 HF. The whole face can rebuild to a lower form. Its own record lists a doubt.", "r²SCAN+rVV10": 3.52, "HSE06-D3(BJ)": 3.28, "rev-vdW-DF2": 3.01, "RPBE": 2.28, "ωB97M-V": 3.37}, {"member": "NMe₂", "note": "[surface] + 2 HNMe₂ → [vacancy] + AlF(NMe₂)₂ + 2 HF. The whole face can rebuild to a lower form. Its own record lists a doubt.", "r²SCAN+rVV10": 5.33, "HSE06-D3(BJ)": 5.09, "rev-vdW-DF2": 4.67, "RPBE": 3.86, "ωB97M-V": 5.11}, {"member": "OCH₃", "note": "[surface] + 2 CH₃OH → [vacancy] + AlF(OCH₃)₂ + 2 HF. The whole face can rebuild to a lower form. Its own record lists a doubt.", "r²SCAN+rVV10": 4.33, "HSE06-D3(BJ)": 4.16, "rev-vdW-DF2": 3.72, "RPBE": 2.83, "ωB97M-V": 4.12}, {"member": "acac", "note": "[surface] + 2 Hacac → [vacancy] + AlF(acac)₂ + 2 HF. The whole face can rebuild to a lower form. Its own record lists a doubt.", "r²SCAN+rVV10": 2.21, "HSE06-D3(BJ)": 2.11, "rev-vdW-DF2": 1.89, "RPBE": 1.24, "ωB97M-V": 1.98}, {"member": "hfac", "note": "[surface] + 2 Hhfac → [vacancy] + AlF(hfac)₂ + 2 HF. The whole face can rebuild to a lower form. Its own record lists a doubt.", "r²SCAN+rVV10": 2.25, "HSE06-D3(BJ)": 2.18, "rev-vdW-DF2": 1.93, "RPBE": 1.29, "ωB97M-V": 2.08}], "agreement": {"margin": 0.03, "all methods but RPBE": {"on_each_member's_sign": {"agree": 12, "disagree": 0}, "on_each_pair's_order": {"agree": 65, "disagree": 0, "too_close_to_tell": 1}}, "all methods": {"on_each_member's_sign": {"agree": 12, "disagree": 0}, "on_each_pair's_order": {"agree": 62, "disagree": 2, "too_close_to_tell": 2}}, "HSE06-D3(BJ) against r²SCAN+rVV10": {"on_each_member's_sign": {"agree": 12, "disagree": 0}, "on_each_pair's_order": {"agree": 65, "disagree": 0, "too_close_to_tell": 1}, "mean_difference": -0.248, "mean_absolute_difference_as_percent_of_the_mean_size": 5.6, "mean_absolute_difference_in_changes_between_members_as_percent_of_their_mean_size": 7.1}, "rev-vdW-DF2 against r²SCAN+rVV10": {"on_each_member's_sign": {"agree": 12, "disagree": 0}, "on_each_pair's_order": {"agree": 65, "disagree": 0, "too_close_to_tell": 1}, "mean_difference": -0.55, "mean_absolute_difference_as_percent_of_the_mean_size": 12.3, "mean_absolute_difference_in_changes_between_members_as_percent_of_their_mean_size": 8.7}, "ωB97M-V against r²SCAN+rVV10": {"on_each_member's_sign": {"agree": 12, "disagree": 0}, "on_each_pair's_order": {"agree": 65, "disagree": 0, "too_close_to_tell": 1}, "mean_difference": -0.214, "mean_absolute_difference_as_percent_of_the_mean_size": 4.8, "mean_absolute_difference_in_changes_between_members_as_percent_of_their_mean_size": 3.8}, "RPBE against r²SCAN+rVV10": {"on_each_member's_sign": {"agree": 12, "disagree": 0}, "on_each_pair's_order": {"agree": 62, "disagree": 2, "too_close_to_tell": 2}, "mean_difference": -1.48, "mean_absolute_difference_as_percent_of_the_mean_size": 33.3, "mean_absolute_difference_in_changes_between_members_as_percent_of_their_mean_size": 18.2}}}]}